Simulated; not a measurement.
{"formula": "GaN", "space_group": "P6_3mc", "property": "a dopant's or impurity's charge states, levels and formation energy", "of": {"defect": "interstitial Ni"}, "series": ["Guests between the atoms in GaN (P6_3mc)", "Ni between the atoms in different crystals"], "results": {"r²SCAN": {"method": {"name": "r²SCAN supercell at one k-point, searched from several starting structures in PBEsol, corrected for its size, and set against HSE06's band edges, with the energies of the states that are stable or nearly so from a larger supercell of 140 atoms", "program": "VASP 6.6.1 for the supercells and the alignment of the band edges, and our DFT code for the host's permittivities, gap in HSE06 and competing phases, with our own scripts for the search, the relaxations and the size correction", "known_error": "As it's run here, against 10 measured levels of interstitials (all in Si or Ge), this method was 0.08 eV off on average, or 7% of the gap (18% at worst), where guessing mid-gap is 27% off. Any that it didn't find in the gap (2) count as at its edge. That passed our mark. The tests of the method as it's run here weren't blind: the calculation, and our rules for which values count, were refined after results on those cases had been seen, though nothing was fitted to them. Formation energies were checked only for 8 interstitial 3d metals in Si, and were 0.43 eV (16%) from measured ones on average, and mostly too low.", "formation_energies": "They are VASP's, all lowered by 0.06 eV, which is our DFT code's difference from it on single points at a charge of +1, each with its own elements. That is because VASP's PAW files here are lighter."}, "values": {"host_band_gap_in_HSE06_eV": 3.21, "stable_charges": [2, 1, 0], "further_charges_may_be_stable": true, "transition_levels": [{"charges": "+2/+1", "above_valence_band_eV": 1.27, "below_conduction_band_eV": 1.95}, {"charges": "+1/0", "above_valence_band_eV": 2.05, "below_conduction_band_eV": 1.17}], "formation_energy_with_fermi_level_at_valence_band_top_eV": {"+2": 2.03, "+1": 3.3, "0": 5.34}, "formation_energy_with_fermi_level_in_mid_gap_eV": 4.9, "growth_for_these_energies": {"favours_the_defect": "most", "chemical_potentials_from_elements_at_0_K_eV": {"Ni": -0.66}, "in_equilibrium_with": ["N₂ gas at 1000 K and 1 bar", "solid Ni₂Ga₃ from the Materials Project"]}, "unpaired_electrons": {"+2": 2, "+1": 1, "0": 0}, "capture_of_a_carrier": {"charge_before": 2, "captures": "electron", "zero_phonon_line_eV": 1.95, "relaxation_energy_eV": 0.88, "mean_phonon_energy_meV": 50, "huang_rhys_factor": 17.4, "classical_barrier_to_nonradiative_capture_eV": 0.33, "emission_peak_if_radiative_eV": 1.07, "emission_width_at_300_K_eV": 0.57}}, "bader_charges": {"method": "Bader's partition of r²SCAN's density in our DFT code, on VASP's structures and spins, in units of e. They are usually much smaller than formal charges.", "by_the_cell's_charge": {"+2": {"guest": 0.87, "nearest_neighbours": [{"element": "Ga", "count": 3, "mean_charge": 1.63, "in_the_perfect_crystal": 1.67}, {"element": "N", "count": 6, "mean_charge": -1.63, "in_the_perfect_crystal": -1.67}]}, "+1": {"guest": 0.43, "nearest_neighbours": [{"element": "Ga", "count": 3, "mean_charge": 1.61, "in_the_perfect_crystal": 1.67}, {"element": "N", "count": 3, "mean_charge": -1.61, "in_the_perfect_crystal": -1.67}]}, "0": {"guest": 0.08, "nearest_neighbours": [{"element": "Ga", "count": 3, "mean_charge": 1.57, "in_the_perfect_crystal": 1.67}, {"element": "N", "count": 3, "mean_charge": -1.62, "in_the_perfect_crystal": -1.67}]}}}, "second_code": {"method": "Our DFT code repeated the stable states in r²SCAN as single points on VASP's structures and spins, with its own PAW files and its own energies of the elements. It then searched each for a lower electronic state, with the spin free and the atoms held. The structures, the band edges, any change in a larger supercell and any hydrogen-like estimate are taken from the first calculation, so those aren't checked.", "levels_above_valence_band": {"(+2/+1)": {"VASP_eV": 1.27, "dft_eV": 1.32, "difference_as_percent_of_the_gap": 1.7}, "(+1/0)": {"VASP_eV": 2.05, "dft_eV": 2.08, "difference_as_percent_of_the_gap": 1.2}}, "formation_energy_from_the_elements_in_mid_gap": {"VASP_eV": 4.3, "dft_eV": 4.24, "difference_as_percent": -1.4}, "search_by_charge": {"+2": "It found no state more than 0.05 eV lower.", "+1": "It found no state more than 0.05 eV lower.", "0": "It found no state more than 0.05 eV lower."}}, "g0w0": {"method": "Our DFT code ran G₀W₀ from r²SCAN, without spin–orbit coupling, on the host's own cell, with a k-mesh of 5×5×3, and on the defect's closed shells, with the supercell's 72 sites and one k-point. A closed shell's quasiparticle gives the level with the atoms held, and our own code corrects that for the cell's size, taking its charge as a point. VASP's energy of the relaxation that follows is added where an electron leaves, and subtracted where one arrives. A level that takes several electrons at once is the mean of its steps. These levels weren't converged in the cell's size or checked against measurements, and a d or f level can depend strongly on the functional from which G₀W₀ starts.", "host's_gap_eV": 3.54, "levels": {"(+1/0)": {"r²SCAN's_level_as_percent_of_HSE06's_gap": 64, "G₀W₀'s_level_above_its_valence_band_eV": 2.44, "as_percent_of_its_gap": 69, "steps": [{"from_charge": 0, "to_charge": 1, "G₀W₀'s_level_with_the_atoms_held_eV": 1.79, "r²SCAN's_relaxation_energy_eV": 0.71, "change_in_a_larger_supercell_eV": -0.06}]}}}}, "HSE06": {"method": {"name": "HSE06 supercell at one k-point, with the atoms relaxed from where r²SCAN left them after a search in PBEsol, and also from where the other hybrid did, and corrected for its size, with r²SCAN's changes of energy in a larger supercell of 140 atoms", "program": "Our DFT code, after the semilocal runs in VASP 6.6.1, with our own scripts for the search, the relaxations and the size correction", "known_error": "As it's run here, against 9 measured levels of interstitials (all in Si or Ge), this method was 0.13 eV off on average, or 12% of the gap (28% at worst), where guessing mid-gap is 26% off. Any that it didn't find in the gap (2) count as at its edge. That missed our pass mark, since it lacked over a fifth of the levels. It gave no value for 1 more. The tests of the method as it's run here weren't blind: the calculation, and our rules for which values count, were refined after results on those cases had been seen, though nothing was fitted to them."}, "values": {"host_band_gap_eV": 3.21, "stable_charges": [2, 1, 0], "further_charges_may_be_stable": true, "transition_levels": [{"charges": "+2/+1", "above_valence_band_eV": 1.28, "below_conduction_band_eV": 1.93}, {"charges": "+1/0", "above_valence_band_eV": 2.4, "below_conduction_band_eV": 0.81}], "capture_of_a_carrier": {"charge_before": 2, "captures": "electron", "zero_phonon_line_eV": 1.93, "relaxation_energy_eV": 0.82, "mean_phonon_energy_meV": 62, "huang_rhys_factor": null, "classical_barrier_to_nonradiative_capture_eV": 0.38, "emission_peak_if_radiative_eV": 1.11, "emission_width_at_300_K_eV": 0.58}}}, "DD-RSH-CAM": {"method": {"name": "DD-RSH-CAM supercell at one k-point, with the atoms relaxed from where r²SCAN left them after a search in PBEsol, and also from where the other hybrid did, and corrected for its size, with r²SCAN's changes of energy in a larger supercell of 140 atoms", "program": "Our DFT code, after the semilocal runs in VASP 6.6.1, with our own scripts for the search, the relaxations and the size correction", "known_error": "As it's run here, against 9 measured levels of interstitials (all in Si or Ge), this method was 0.23 eV off on average, or 20% of the gap (54% at worst), and mostly too high, where guessing mid-gap is 26% off. Any that it didn't find in the gap (2) count as at its edge. That missed our pass mark, since it lacked over a fifth of the levels. It gave no value for 1 more. The tests of the method as it's run here weren't blind: the calculation, and our rules for which values count, were refined after results on those cases had been seen, though nothing was fitted to them."}, "values": {"host_band_gap_eV": 3.63, "stable_charges": [2, 1, 0], "further_charges_may_be_stable": true, "transition_levels": [{"charges": "+2/+1", "above_valence_band_eV": 2.48, "below_conduction_band_eV": 1.16}, {"charges": "+1/0", "above_valence_band_eV": null, "below_conduction_band_eV": null}], "capture_of_a_carrier": {"charge_before": 1, "captures": "hole", "zero_phonon_line_eV": 2.48, "relaxation_energy_eV": 0.87, "mean_phonon_energy_meV": 64, "huang_rhys_factor": 13.5, "classical_barrier_to_nonradiative_capture_eV": 0.75, "emission_peak_if_radiative_eV": 1.61, "emission_width_at_300_K_eV": 0.6}}}}, "agreement": "The functionals r²SCAN, HSE06 and DD-RSH-CAM agree that this defect can turn positive (a donor level), and that it is stable at a charge of +2, +1 and 0. A level counts here however deep it is, and needn't dope the crystal. Further charges may be stable in each. Of the levels that can be compared, (+2/+1) differs most: r²SCAN, HSE06 and DD-RSH-CAM put it 40%, 40% and 68% of the way up their gaps, and differ by 28% of the gap. Levels that aren't settled in DD-RSH-CAM are left out of this comparison, and may differ more. These results aren't independent: the hybrids start from r²SCAN's structures and spins, or from each other's, and try no other charge, and r²SCAN takes HSE06's band edges.", "formation_energy_from_the_elements_in_mid_gap": {"about": "The guest comes from its element at 0 K, and any atom that it replaces returns to its own, so no compound limits their chemical potentials. The Fermi level is in the middle of HSE06's gap, and each method has its own lowest charge there. The elements have r²SCAN's structures and magnetic orders in each method, but for weak moments and moves worth under 0.05 eV, and any change that r²SCAN found in a larger supercell is added in each. Unless it's noted otherwise, the r²SCAN and rev-vdW-DF2 values are VASP's, shifted by our DFT code's difference from it on single points in r²SCAN. The HSE06 value comes from the same code and supercells as its levels, with no dispersion forces. The rev-vdW-DF2 value comes from single points in VASP on r²SCAN's structures and spins, at each charge within 0.5 eV of the lowest in r²SCAN. HSE06's and rev-vdW-DF2's formation energies haven't been checked against measurements. HSE06's value rests on elemental Ni, and a hybrid is poorly suited to a magnetic metal.", "r²SCAN": {"program": "VASP, shifted towards our DFT code", "charge": 1, "energy_eV": 4.24}, "HSE06": {"program": "our DFT code", "charge": 1, "energy_eV": 3.69, "by_charge_with_fermi_level_at_valence_band_top_eV": {"+2": 0.81, "+1": 2.09, "0": 4.49}}, "rev-vdW-DF2": {"program": "VASP, shifted towards our DFT code", "charge": 1, "energy_eV": 4.39}, "agreement": {"on_the_sign": "they agree", "spread_eV": 0.7, "spread_as_percent_of_the_mean_size": 17}}, "explaining_quantities": {"about": "These are for the first supercell, and the charges that came out stable, except those whose energy is only an estimate. Each functional relaxes from the last one's structure, and stops once it's predicted to gain under 8 meV more (16 in r²SCAN, after its first step), so distances may be a few hundredths of an Å off its own minimum, or still the last one's. One k-point can split bonds that should be equal, by as much as 6% for a soft centre in a narrow gap, and so a splitting of that size doesn't show a real distortion. A guest's move off its site may be false too. Orbitals are Kohn–Sham ones at the supercell's one k-point, which misses the band edges, and count from that functional's own valence-band top with no correction for the cell's charge, so they aren't transition levels. The nearest atoms needn't all be bonded.", "host_band_edges_on_r²SCAN's_structure_with_the_mean_potentials_aligned": {"r²SCAN": {"valence_band_top_eV": 0.0, "conduction_band_bottom_eV": 2.33}, "HSE06": {"valence_band_top_eV": -0.56, "conduction_band_bottom_eV": 2.65}}, "host_static_permittivity_in_r²SCAN_principal_values": [9.6, 9.6, 10.6], "r²SCAN": {"moments_and_shares": "within VASP's atomic spheres", "by_charge": {"+2": {"nearest_atoms_Å": {"N": [2.04, 2.05, 2.05, 2.38, 2.4, 2.43], "Ga": [2.28, 2.29, 2.29]}, "largest_move_of_a_host_atom_Å": 0.22, "the_cell's_moment_μB": 2, "moment_on_the_guest_μB": 1.37, "highest_filled_orbital": {"eV": -0.24, "percent_on_the_guest": 2}, "lowest_empty_orbital": {"eV": 1.29, "percent_on_the_guest": 73}}, "+1": {"nearest_atoms_Å": {"N": [1.91, 1.94, 1.97], "Ga": [2.27, 2.29, 2.32]}, "largest_move_of_a_host_atom_Å": 0.19, "the_cell's_moment_μB": 1, "moment_on_the_guest_μB": 0.74, "highest_filled_orbital": {"eV": 0.72, "percent_on_the_guest": 70}, "lowest_empty_orbital": {"eV": 1.82, "percent_on_the_guest": 73}}, "0": {"nearest_atoms_Å": {"N": [1.92, 1.92, 2.11], "Ga": [2.12, 2.28, 2.28]}, "largest_move_of_a_host_atom_Å": 0.19, "the_cell's_moment_μB": 0, "highest_filled_orbital": {"eV": 1.6, "percent_on_the_guest": 70}, "lowest_empty_orbital": {"eV": 3.35, "percent_on_the_guest": 4}}}}, "HSE06": {"moments_and_shares": "Hirshfeld's and Voronoi's, in our DFT code", "by_charge": {"+2": {"nearest_atoms_Å": {"N": [2.04, 2.04, 2.05, 2.37, 2.38, 2.4], "Ga": [2.29, 2.3, 2.3]}, "largest_move_of_a_host_atom_Å": 0.24, "the_cell's_moment_μB": 2, "moment_on_the_guest_μB": 1.5, "highest_filled_orbital": {"eV": -0.29, "percent_on_the_guest": 0}, "lowest_empty_orbital": {"eV": 2.83, "percent_on_the_guest": 69}}, "+1": {"nearest_atoms_Å": {"N": [1.91, 1.95, 1.97], "Ga": [2.28, 2.3, 2.34]}, "largest_move_of_a_host_atom_Å": 0.19, "the_cell's_moment_μB": 1, "moment_on_the_guest_μB": 0.82, "highest_filled_orbital": {"eV": 0.31, "percent_on_the_guest": 50}, "lowest_empty_orbital": {"eV": 3.79, "percent_on_the_guest": 63}}, "0": {"nearest_atoms_Å": {"N": [1.91, 1.91, 2.11], "Ga": [2.11, 2.28, 2.28]}, "largest_move_of_a_host_atom_Å": 0.19, "the_cell's_moment_μB": 0, "highest_filled_orbital": {"eV": 1.41, "percent_on_the_guest": 56}, "lowest_empty_orbital": {"eV": 4.26, "percent_on_the_guest": 2}}}}, "DD-RSH-CAM": {"moments_and_shares": "Hirshfeld's and Voronoi's, in our DFT code", "by_charge": {"+2": {"nearest_atoms_Å": {"N": [2.05, 2.05, 2.05, 2.36, 2.36, 2.38], "Ga": [2.29, 2.3, 2.3]}, "largest_move_of_a_host_atom_Å": 0.25, "the_cell's_moment_μB": 2, "moment_on_the_guest_μB": 1.71, "highest_filled_orbital": {"eV": -0.31, "percent_on_the_guest": 0}, "lowest_empty_orbital": {"eV": 4.56, "percent_on_the_guest": 1}}, "+1": {"nearest_atoms_Å": {"N": [2.04, 2.04, 2.05, 2.49], "Ga": [2.31, 2.31, 2.32, 2.41, 2.46, 2.48]}, "largest_move_of_a_host_atom_Å": 0.17, "the_cell's_moment_μB": 1, "moment_on_the_guest_μB": 0.94, "highest_filled_orbital": {"eV": 0.32, "percent_on_the_guest": 51}, "lowest_empty_orbital": {"eV": 4.65, "percent_on_the_guest": 2}}}}}, "structure": {"host": {"relaxed_in": "r²SCAN", "relaxed_by": "our DFT code", "cell": {"a": 3.184, "c": 5.184}, "sites": [["Ga", "2b", "1/3", "2/3", 0], ["N", "2b", "1/3", "2/3", 0.3768]], "starting_structure": "a calculated one from the Materials Project"}, "defect_in_r²SCAN": {"supercell_vectors_Å": [[9.552, 0.0, 0.0], [4.776, 8.272, 0.0], [0.0, 0.0, 10.369]], "the_16_nearest_atoms_from_the_guest_by_charge_Å": {"+2": [["N", -1.56, -0.9, 0.97], ["N", 1.57, -0.89, 0.97], ["N", 0.01, 1.81, 0.97], ["Ga", -1.74, -0.99, -1.09], ["Ga", 1.76, -0.98, -1.09], ["Ga", 0.02, 2.02, -1.09], ["N", 0.01, -1.8, -1.56], ["N", -1.56, 0.92, -1.57], ["N", 1.59, 0.93, -1.58], ["Ga", 0.01, -1.92, 1.71], ["Ga", -1.66, 0.97, 1.71], ["Ga", 1.68, 0.97, 1.71], ["Ga", 0.01, -3.67, -0.95], ["Ga", -3.18, 1.86, -0.95], ["N", 0.01, -3.69, 0.99], ["N", -3.19, 1.86, 0.99]], "+1": [["N", -0.03, 1.87, 0.39], ["N", 1.61, -1.0, 0.4], ["N", -1.65, -0.99, 0.41], ["Ga", 1.7, 0.93, 1.18], ["Ga", -1.74, 0.92, 1.16], ["Ga", -0.03, -2.02, 1.15], ["Ga", -0.03, 1.85, -1.63], ["Ga", 1.6, -0.99, -1.62], ["Ga", -1.64, -0.98, -1.61], ["N", 1.58, 0.88, -2.2], ["N", -1.63, 0.88, -2.2], ["N", -0.02, -1.9, -2.2], ["N", 1.58, 0.88, 3.07], ["N", -1.62, 0.88, 3.06], ["N", -0.02, -1.89, 3.05], ["N", 3.19, 1.81, 0.41]], "0": [["N", 1.5, -1.15, 0.32], ["N", -0.23, 1.88, 0.32], ["N", -1.8, -1.04, 0.33], ["Ga", 1.58, 0.92, 1.07], ["Ga", -1.83, 0.87, 1.04], ["Ga", -0.16, -2.02, 1.04], ["Ga", 1.46, -1.01, -1.67], ["Ga", -0.15, 1.78, -1.66], ["Ga", -1.74, -1.0, -1.65], ["N", 1.47, 0.85, -2.3], ["N", -1.75, 0.85, -2.29], ["N", -0.15, -1.94, -2.29], ["N", 1.48, 0.86, 2.98], ["N", -0.15, -1.93, 2.96], ["N", -1.75, 0.84, 2.96], ["N", 3.08, 1.78, 0.32]]}}}, "notes": {"on all the methods": ["Charges from +4 to 0 were calculated, in a supercell of 72 atoms whose images lie 9.6 Å apart. There, at one mean-value k-point, away from Γ, VASP relaxed 67 defect structures with PBEsol, and then, with r²SCAN, the best at each charge that the defect held. A relaxation stops, often at its first step in the second functional, once it is predicted to gain under 4 meV more in the first or 8 meV in the second (16 after its first step), and that gain is counted. One that runs out of steps may have up to 50 meV left. The size correction (after Kumagai and Oba) uses a static permittivity of 9.6 to 10.6 by axis. Of the structures in PBEsol, 36 began from random places, at charges of +2, +1 and 0. Where PBEsol left other forms near the best there, the lowest few were relaxed in r²SCAN too. Last, four in PBEsol began from the best structure of a nearby charge. That stage found no clearly lower state that is counted.", "Only its likeliest places and some random ones were calculated, so a lower one may have been missed.", "A guest that takes a host atom's site, and leaves that atom between the others, can count as this defect too, but the search often misses such forms. The values aren't compared with those of the two as separate defects, which may cost less.", "Only the nearest neighbours are listed, so longer bonds may be left out.", "Every value leaves out spin–orbit coupling, which in r²SCAN hardly changes the host's gap.", "The host was relaxed with its symmetry kept. On a coarser k-mesh that both codes took, VASP's gap with the supercell's PAW files differs from our DFT code's in HSE06 by −0.009 eV (−0.3%), and in DD-RSH-CAM by −0.003 eV (−0.1%).", "DD-RSH-CAM's share of exact exchange comes from the electronic permittivity in r²SCAN, and wasn't made self-consistent. Fitted to the screening in the random-phase approximation on r²SCAN's bands, its inverse range is 1.44 Å⁻¹.", "The search can still miss a lower structure. In 91 settled defects of a random sample, twelve further random starting structures at each charge that they held lowered the least energy at some Fermi level by over 0.1 eV in 11, in r²SCAN's first supercell. The median of those falls was 0.4 eV (17% of the gap), and the largest 1.9 eV. Counting unstable charges too, 27 of 424 states fell by over 0.1 eV. This record's values include no such further random structures.", "To scale any error here, 0.1 eV is 3.1% of this crystal's gap in HSE06. The tests and other runs of ours that the methods' notes cite mostly used earlier builds of the programs."], "on r²SCAN": ["Aligned by the mean electrostatic potential, HSE06's valence-band top lies 0.56 eV below r²SCAN's, and its conduction-band bottom 0.32 eV above r²SCAN's, whose gap is 2.33 eV with the supercell's settings. Unless it is said below, a deep level stays put while those edges move, so its depth changes by that edge's shift.", "With r²SCAN, VASP also relaxed the states that are stable or nearly so in a larger supercell, of 140 atoms whose images lie 12.2 Å apart, and corrected them likewise. That changed their energies by −0.11 eV at +2, 0.00 eV at +1 and −0.07 eV at 0. The results include those changes, while the structures and the relaxation that follows a capture are the first cell's. Any other charge takes the change of the nearest one that was repeated. Counting from the valence-band top, the first cell alone gave (+2/+1) at 1.16 eV; (+1/0) at 2.11 eV. A still larger cell might move (+2/+1) by up to as much again, either way.", "At a charge of +2, with two unpaired electrons and 71% of the atoms' spin on one Ni, it has 6 N at 2.04 to 2.43 Å and 3 Ga at 2.29 Å. At a charge of +1, with one unpaired electron and 76% of the atoms' spin on one Ni, it has 3 N at 1.91 to 1.97 Å and 3 Ga at 2.27 to 2.32 Å. At a charge of 0, it has 3 N at 1.92 to 2.11 Å and 3 Ga at 2.12 to 2.28 Å.", "From its element at 0 K, whatever else that would form, it costs 0.66 eV less.", "At a charge of +2 the defect can capture an electron from the conduction-band bottom, which frees 1.95 eV. The atoms then move, by 5.0 amu^½ Å in mass-weighted distance, and give 0.88 eV to phonons, so the emission peaks at 1.07 eV. Of that relaxation, 0.17 eV is the correction for the cell's size, mostly for the ions' polarisation beyond it. The motion and its forces are only those within the cell. By the forces that set off that motion, the phonons' mean energy is 50 meV, and so the Huang–Rhys factor is 17. That makes the band 0.49 eV wide at half its height in the cold, and 0.57 eV at 300 K. The two states' parabolas cross 0.33 eV up, which is the classical barrier to capture without light. Any error in HSE06's gap passes into these energies. Stiff modes rule the phonons' mean energy, so the Huang–Rhys factor is a lower bound. This isn't the light of a transition within Ni's own d or f shells, which wasn't calculated. In our tests of an earlier version of this method in GaN, emission peaks were 0.15 to 0.9 eV too low, or 4 to 26% of its gap.", "Where Ni has a partly filled d or f shell, its levels are less sure, since r²SCAN misplaces such a shell. No run was made at a negative charge, since the search stops where PBEsol shows no level of the defect's own for more electrons, so such a state isn't ruled out.", "With the Fermi level at the valence-band top, the formation energy is 3.59 eV at a charge of +4. By these runs that charge is never stable, and in a larger cell the defect may not keep it.", "N₂ is taken as no richer than at 1000 K and 1 bar, and all else is at 0 K.", "HSE06 often makes so wide a gap too narrow, by a few tenths of an eV or, in the widest, by over 2 eV, so levels may lie further from one edge or both than is given, and one just inside the true gap may be missed. The edges' error also passes into the formation energies of charged states, and of those with a shallow or localised carrier.", "The chemical potentials rest on energies at 0 K in r²SCAN, by our DFT code, of the elements, the host and any competing phases, each relaxed within its symmetry and searched for lower magnetic states in small cells. Those phases were picked from lists of known and predicted crystals by earlier calculations and learned potentials' estimates, so one may have been missed. Unmeasured cells that seem to be only the host with a little of the guest weren't counted."], "on HSE06": ["Our DFT code then relaxed the perfect cell and six of the defect's structures in HSE06, on the same lattice. The perfect cell's atoms hardly moved. The valence-band top and the gap of 3.21 eV are HSE06's by our DFT code for the crystal's own cell, whose atoms were relaxed likewise, but on a k-mesh and with its symmetry kept. That hardly changed the gap.", "At each structure's end our DFT code searched for a lower electronic state, with the net spin free. The atoms were held in that search, so it can miss a state that is lower only once they have moved. For the states that count it found none more than 0.03 eV lower.", "At a charge of +1 the defect was also relaxed from the structure and spin that it has in DD-RSH-CAM, which gave no clearly lower state that it holds tightly.", "With r²SCAN, VASP also relaxed the states that are stable or nearly so in a larger supercell, of 140 atoms whose images lie 12.2 Å apart, and corrected them likewise. That changed their energies by −0.11 eV at +2, 0.00 eV at +1 and −0.07 eV at 0. HSE06 wasn't run in that cell, and its energies at those charges are given the same changes. A still larger cell might move a level by up to as much again, either way. Any other charge takes the change of the nearest one that was repeated.", "As the Fermi level rises through the gap, the defect's charge goes from +2 to +1, then 0. (+2/+1) lies 1.28 eV above the valence-band top and 1.93 eV below the conduction-band bottom. (+1/0) lies 2.40 eV above the valence-band top and 0.81 eV below the conduction-band bottom. No negative state was found to be stable in the gap.", "Counting from the valence-band top, the study from r²SCAN's energies, in the same gap, has (+2/+1) at 1.27 eV; (+1/0) at 2.05 eV.", "At a charge of +2, with two unpaired electrons and 75% of the atoms' spin on one Ni, it has 6 N at 2.04 to 2.40 Å and 3 Ga at 2.30 Å. At a charge of +1, with one unpaired electron and 81% of the atoms' spin on one Ni, it has 3 N at 1.91 to 1.97 Å and 2 Ga at 2.29 Å. At a charge of 0, it has 3 N at 1.91 to 2.11 Å and 3 Ga at 2.11 to 2.28 Å.", "The defect's own relaxation in HSE06 gained 0.18 eV at +4, 0.01 eV at +2, 0.02 eV at +1 and 0.01 eV at 0.", "At a charge of +2 the defect can capture an electron from the conduction-band bottom, which frees 1.93 eV. The atoms then move, by 4.9 amu^½ Å in mass-weighted distance, and give 0.82 eV to phonons, so the emission peaks at 1.11 eV. Of that relaxation, 0.17 eV is the correction for the cell's size, mostly for the ions' polarisation beyond it. The motion and its forces are only those within the cell. By the forces that set off that motion, the phonons' mean energy is 62 meV. That makes the band 0.53 eV wide at half its height in the cold, and 0.58 eV at 300 K. The two states' parabolas cross 0.38 eV up, which is the classical barrier to capture without light. Any error in HSE06's gap passes into these energies. Stiff modes rule the phonons' mean energy, and far softer ones the atoms' motion, so that Huang–Rhys factor can't be trusted. This isn't the light of a transition within Ni's own d or f shells, which wasn't calculated. This hybrid's light, as it's calculated here, wasn't checked against measurement.", "Where Ni has a partly filled d or f shell, its levels are less sure, since its starting structures and spins come from semilocal functionals, and a hybrid too can misplace such a shell. No run was made at a negative charge, since the search stops where PBEsol shows no level of the defect's own for more electrons, so such a state isn't ruled out.", "HSE06 often makes so wide a gap too narrow, by a few tenths of an eV or, in the widest, by over 2 eV, so levels may lie further from one edge or both than is given, and one just inside the true gap may be missed."], "on DD-RSH-CAM": ["Our DFT code then relaxed the perfect cell and six of the defect's structures in DD-RSH-CAM, on the same lattice. The perfect cell's atoms hardly moved. The valence-band top and the gap of 3.63 eV are DD-RSH-CAM's by our DFT code for the crystal's own cell, whose atoms were relaxed likewise, but on a k-mesh and with its symmetry kept. That hardly changed the gap. DD-RSH-CAM's share of exact exchange falls from 100% at short range to 18% at long range, which is the inverse of the crystal's electronic permittivity, and is half way between at 0.3 Å.", "At each structure's end our DFT code searched for a lower electronic state, with the net spin free. The atoms were held in that search, so it can miss a state that is lower only once they have moved. For the states that count it found none more than 0.03 eV lower.", "At a charge of +1 the defect was also relaxed from the structure and spin that it has in HSE06, which gave no clearly lower state that it holds tightly.", "With r²SCAN, VASP also relaxed the states that are stable or nearly so in a larger supercell, of 140 atoms whose images lie 12.2 Å apart, and corrected them likewise. That changed their energies by −0.11 eV at +2, 0.00 eV at +1 and −0.07 eV at 0. DD-RSH-CAM wasn't run in that cell, and its energies at those charges are given the same changes. A still larger cell might move a level by up to as much again, either way. Any other charge takes the change of the nearest one that was repeated.", "As the Fermi level rises through the gap, the defect's charge goes from +2 to +1, then 0. (+2/+1) lies 2.48 eV above the valence-band top and 1.16 eV below the conduction-band bottom. (+1/0) isn't settled: at a charge of 0, a further electron may well be held like the one before it, but this method can't show by how much. It isn't known whether the defect can turn negative.", "Counting from the valence-band top, the study from r²SCAN's energies, in HSE06's gap of 3.2 eV, has (+2/+1) at 1.27 eV; (+1/0) at 2.05 eV. That puts (+2/+1) 1.95 eV and (+1/0) 1.17 eV below HSE06's conduction-band bottom.", "At a charge of +2, with two unpaired electrons and 85% of the atoms' spin on one Ni, it has 6 N at 2.05 to 2.38 Å and 3 Ga at 2.30 Å. At a charge of +1, with one unpaired electron and 92% of the atoms' spin on one Ni, it has 4 N at 2.04 to 2.49 Å and 6 Ga at 2.31 to 2.48 Å.", "At a charge of 0 it can rearrange, but the best such structure that was found misses being stable by 0.47 eV where it comes nearest: it has 3 N at 1.91 to 2.11 Å and 3 Ga at 2.09 to 2.28 Å.", "In DD-RSH-CAM some of the charge is in a band at a charge of +4, so that state is left out.", "The defect's own relaxation in DD-RSH-CAM gained 0.04 eV at +2, 0.16 eV at +1 and 0.02 eV at 0.", "At a charge of +1 the defect can capture a hole from the valence-band top, which frees 2.48 eV. The atoms then move, by 2.5 amu^½ Å in mass-weighted distance, and give 0.87 eV to phonons, so the emission peaks at 1.61 eV. Of that relaxation, 0.19 eV is the correction for the cell's size, mostly for the ions' polarisation beyond it. The motion and its forces are only those within the cell. By the forces that set off that motion, the phonons' mean energy is 64 meV, and so the Huang–Rhys factor is 13. That makes the band 0.56 eV wide at half its height in the cold, and 0.60 eV at 300 K. The two states' parabolas cross 0.75 eV up, which is the classical barrier to capture without light. Any error in DD-RSH-CAM's gap passes into these energies. Stiff modes rule the phonons' mean energy, so the Huang–Rhys factor is a lower bound. This isn't the light of a transition within Ni's own d or f shells, which wasn't calculated. This hybrid's light, as it's calculated here, wasn't checked against measurement.", "Where Ni has a partly filled d or f shell, its levels are less sure, since its starting structures and spins come from semilocal functionals, and a hybrid too can misplace such a shell.", "These further numbers aren't settled. By DD-RSH-CAM's own states, at +4, +2, +1 and 0, (+1/0) lies 0.44 eV inside the conduction band."]}, "run_times": ["HSE06 single point, with a search for lower states, in our DFT code (72 atoms): 183 s on 8 vCPUs (AMD EPYC).", "HSE06 relaxation, with a search for lower states, in our DFT code (72 atoms): 93 s on 8 vCPUs (AMD EPYC).", "HSE06 band edges of the host in our DFT code (4 atoms): 6 s on 16 vCPUs (AMD EPYC).", "HSE06 relaxation of the host's own cell in our DFT code (4 atoms): 14 s on 8 vCPUs (Intel Xeon).", "HSE06 band edges of the host in our DFT code (4 atoms): 13 s on 8 vCPUs (AMD EPYC).", "HSE06 relaxation, with a search for lower states, in our DFT code, 6 runs (73 atoms): 13 to 27 s each on one H200.", "DD-RSH-CAM single point, with a search for lower states, in our DFT code (72 atoms): 326 s on 8 vCPUs (AMD EPYC).", "DD-RSH-CAM relaxation, with a search for lower states, in our DFT code (72 atoms): 157 s on 8 vCPUs (AMD EPYC).", "DD-RSH-CAM band edges of the host in our DFT code (4 atoms): 7 s on 16 vCPUs (AMD EPYC).", "DD-RSH-CAM relaxation of the host's own cell in our DFT code (4 atoms): 15 s on 8 vCPUs (AMD EPYC).", "DD-RSH-CAM band edges of the host in our DFT code (4 atoms): 21 s on 8 vCPUs (Intel Xeon).", "DD-RSH-CAM relaxation, with a search for lower states, in our DFT code, 6 runs (73 atoms): 26 to 84 s each on one H200.", "HSE06 single point, with a search for lower states, in our DFT code (73 atoms): 21 s on one H200.", "DD-RSH-CAM single point, with a search for lower states, in our DFT code (73 atoms): 34 s on one H200.", "HSE06 single point of a reference in our DFT code (1 atoms): 205 s on 8 vCPUs (Intel Xeon).", "r²SCAN single point, with a search for lower states, in our DFT code, 4 runs (72 to 73 atoms): 39 to 132 s each on 8 vCPUs (AMD EPYC, Intel Xeon).", "r²SCAN single point of a reference in our DFT code (1 atoms): 12 s on 8 vCPUs (Intel Xeon).", "G₀W₀ of the host in our DFT code (4 atoms): 4 s on 32 vCPUs (AMD EPYC).", "G₀W₀ of a doped supercell in our DFT code (73 atoms): 43 s on 16 vCPUs (AMD EPYC)."]}